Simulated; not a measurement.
{"material": "A free film of hexagonal (P-3m1) La2O3 with (10-11) faces, 8 layers of cations thick, at its crystal's own lattice, bare", "series": ["A free film of hexagonal (P-3m1) La2O3 with (10-11) faces, at its crystal's own lattice, bare. What changes is the thickness."], "method": "Plane-wave PAW DFT in VASP 6.6.1, with static nuclei and a 600 eV cutoff, on a neutral periodic film of La16O24 with 14 Å of vacuum and a dipole correction. It was cut from the crystal's r²SCAN+rVV10 structure (indexed on a cell of 3.927, 3.927 and 6.079 Å at 90.0°, 90.0° and 120.0°), with a face of 3.927 × 7.237 Å at 74.3°. Energies are on a 3×1 k-mesh that is shifted off Γ. Levels are on a 4×2 one with Γ, which can miss a band's edge, and so are HSE06's energies, as differences from r²SCAN+rVV10's. One-shot HSE06 is HSE06's energy and levels on r²SCAN+rVV10's orbitals, without self-consistency. There is no vibrational energy, substrate or electrode. The learned potential PET-MAD, with an electrostatic term of ours, relaxed 324 arrangements of a face on 2 cuts of the crystal, with the inside held, and then 32 whole films. With its steps, r²SCAN+rVV10 relaxed 1 structure. No larger cell was searched, and no other phase unless the film fell into it. Every atom was free, with no symmetry. The other functionals' values are single points on that structure and on its crystal's. By our own marks, a film keeps its phase if at most a twentieth of its middle layers' bonds break, as few are new, and as vectors they lie within 0.35 Å of the crystal's on average. A bond that moves by over 1.2 Å counts as broken.", "known_errors": ["r²SCAN+rVV10's bare surface energies, as means over Wulff shapes, against 17 measured on oxides, nearly all by calorimetry on powders: 28% off on average (our mark is 25%), and 7 are too large in size; the changes between them are 79% off (mark 50%), and 37 of 49 go the right way. This missed our marks. The measurements disagree too: monoclinic ZrO2 has 3.45 J/m² by its heat of solution (Radha et al., 2009), and 1.93 by that of adsorbing water (Drazin and Castro, 2015).", "r²SCAN+rVV10's shifts of the outer atoms, against 18 from diffraction on TiO2, Al2O3, MgO and ZnO: 64% off on average (our mark is 40%), and 12 are too large in size; 16 of 18 have the right sign. This missed our marks.", "The crystals' ionisation energies in HSE06, one-shot or self-consistent, against 9 from photoemission on oxides and GaN: 7% off on average (our mark is 10%), and 3 are too large in size; the changes between them are 71% off (mark 50%), and 24 of 27 go the right way. This missed our marks.", "A search with twice the effort, from another seed, found a lower form, by over 0.02 J/m², in 0 of 40 bare films that keep their phase. The largest gain was 0.00 J/m², or 0% of their mean surface energy.", "The records give the forms so found, but a film with no such start may have missed as much.", "In PBEsol, Quantum ESPRESSO's energies for each area differ from VASP's by 1.1% on average, in 82 of our bare films.", "On average over the 28 of our bare La2O3 films that had both, one-shot HSE06 differs from self-consistent HSE06 by 0.1% in the energy for each area, +0.13 eV (+2.4%) in the ionisation energy and +0.15 eV (+3.5%) in the gap."], "thickness_at_the_crystal's_density_nm": 2.37, "r²SCAN+rVV10_phase": "Of the 76 bonds that its middle has as cut, it has broken 0, and it has made 0 new. As vectors they lie 0.07 Å from the crystal's. The coordination there is 5.9. So it keeps its phase.", "energies": {"about": "The film's energy over that of its crystal, for the area of its two faces, so it's their mean.", "surface_energy_J_per_m2": {"r²SCAN+rVV10": 1.497, "r²SCAN": 1.3, "PBEsol": 1.196, "LDA": 1.319, "one-shot HSE06": 1.203, "spread_as_percent_of_the_main_value": 20}, "the_compound's_usual_phase": "hexagonal (P-3m1)", "the_film's_energy_over_that_phase's_crystal_meV_per_cation": {"r²SCAN+rVV10": 319.5, "r²SCAN": 277.4, "PBEsol": 255.3, "LDA": 281.5, "one-shot HSE06": 256.7}}, "r²SCAN+rVV10_stress": {"about": "The film's stress beyond its crystal's, as the mean of its two faces. It's positive where a face would shrink, and x is along the cell's first axis.", "surface_stress_N_per_m": {"xx": -3.62, "yy": 0.99, "xy": 0.01}}, "levels_eV": {"the_top's_vacuum_over_the_bottom's": {"r²SCAN+rVV10": 0.01, "r²SCAN": 0.01, "PBEsol": 0.01, "LDA": 0.01}, "about_the_edges": "Against the vacuum beside each face. The film's own edges are its last filled and first empty levels, wherever in the film they lie. The crystal's edges are those of the bulk, placed by the mean potential at the middle layers' cations, so they leave out surface states and confinement.", "the_film's_own_edges": {"r²SCAN+rVV10": {"top": {"ionisation_energy": 2.38, "electron_affinity": 0.84}, "bottom": {"ionisation_energy": 2.37, "electron_affinity": 0.83}, "gap": 1.54}, "one-shot HSE06": {"top": {"ionisation_energy": 3.09, "electron_affinity": 0.87}, "bottom": {"ionisation_energy": 3.08, "electron_affinity": 0.86}, "gap": 2.22}}, "the_crystal's_edges": {"r²SCAN+rVV10": {"top": {"ionisation_energy": 2.36, "electron_affinity": -1.9}, "bottom": {"ionisation_energy": 2.35, "electron_affinity": -1.91}, "gap": 4.25}, "one-shot HSE06": {"top": {"ionisation_energy": 3.07, "electron_affinity": -2.4}, "bottom": {"ionisation_energy": 3.06, "electron_affinity": -2.41}, "gap": 5.46}}}, "r²SCAN+rVV10_structure": {"about": "Coordinations are Hoppe's effective ones, with their weighted bond lengths. An anion's charge is Bader's, with its hydrogens'. A face's anions are those down to 1.2 Å under its outer layer of cations. As cut, each layer has cations at more than one height, and the spacings are between the layers' mean heights, not between single planes.", "space_group_within_0.05_A": "C2/m", "its_cut_leaves_two_like_faces": true, "the_crystal": {"coordination": 6.0, "bond_A": 2.45, "bader_charge_e": 2.08, "anions": ["2 O on 4 cations at 2.38 Å, -1.36 e", "1 O on 6 cations at 2.71 Å, -1.43 e"]}, "layers_of_cations_from_the_top": {"coordination": [4.8, 6.4, 5.7, 6.0, 6.0, 5.7, 6.4, 4.8], "bond_A": [2.367, 2.453, 2.434, 2.452, 2.452, 2.434, 2.453, 2.367], "bader_charge_e": [2.01, 2.08, 2.07, 2.08, 2.08, 2.07, 2.08, 2.01]}, "spacings_between_them_A": [2.93, 2.944, 2.985, 2.945, 2.93, 3.002], "their_changes_from_the_crystal's_percent": [1.1, -1.3, -0.8, 0.6, -0.8, -1.3, 1.1], "each_face's_anions_and_any_foreign_ones_inside": {"top": ["1 O on 3 cations at 2.34 Å, -1.35 e", "2 O on 4 cations at 2.42 Å, -1.34 e"], "bottom": ["1 O on 3 cations at 2.34 Å, -1.35 e", "2 O on 4 cations at 2.42 Å, -1.34 e"]}, "cell_A": [[3.927, 0.0, 0.0], [1.964, 6.965, 0.0], [0.0, 0.0, 36.7]], "fractional_positions": {"La": "0.1752 0.6425 0.8095; 0.8612 0.2700 0.7556; 0.5847 0.8238 0.7321; 0.2518 0.4896 0.6694; 0.9747 0.0432 0.6545; 0.6319 0.7290 0.5873; 0.3572 0.2789 0.5745; 0.0136 0.9664 0.5068; 0.7406 0.5135 0.4932; 0.3970 0.2010 0.4255; 0.1218 0.7510 0.4127; 0.7790 0.4366 0.3455; 0.5028 0.9903 0.3306; 0.1700 0.6559 0.2679; 0.8933 0.2097 0.2444; 0.5796 0.8371 0.1905", "O": "0.3297 0.3333 0.7895; 0.6938 0.6052 0.7839; 0.0429 0.9074 0.7734; 0.7506 0.4920 0.7067; 0.4234 0.1471 0.7047; 0.0992 0.7947 0.6965; 0.8054 0.3819 0.6224; 0.1319 0.7290 0.6219; 0.4780 0.0367 0.6199; 0.5102 0.9732 0.5427; 0.1855 0.6226 0.5394; 0.8590 0.2753 0.5391; 0.8951 0.2046 0.4609; 0.5688 0.8574 0.4606; 0.2440 0.5067 0.4574; 0.2758 0.4433 0.3801; 0.6218 0.7509 0.3781; 0.9483 0.0980 0.3776; 0.6555 0.6851 0.3035; 0.3316 0.3328 0.2953; 0.0041 0.9878 0.2933; 0.7119 0.5721 0.2266; 0.0609 0.8744 0.2161; 0.4249 0.1463 0.2106"}}, "run_times": ["a crystal's r²SCAN+rVV10 relaxation in VASP, with steps from PET-MAD (5 atoms): 461 s on 8 vCPUs (AMD EPYC).", "a search of the faces with the learned potential PET-MAD, 3 runs (40 atoms): 156 to 235 s each on 16 vCPUs (AMD EPYC).", "a film's r²SCAN+rVV10 relaxation in VASP, with steps from PET-MAD (40 atoms): 1,638 s on 16 vCPUs (Intel Xeon).", "relaxations with the learned potential PET-MAD (40 atoms): 40 s on 8 vCPUs (AMD EPYC).", "a film's single points in VASP, in r²SCAN+rVV10, r²SCAN, PBEsol and the LDA, with Bader's charges by critic2 (40 atoms): 1,162 s on 16 vCPUs (AMD EPYC).", "a film's one-shot HSE06 single point in VASP, after one in r²SCAN+rVV10 (40 atoms): 1,046 s on 16 vCPUs (AMD EPYC).", "a crystal's single points in VASP, in r²SCAN+rVV10, r²SCAN, PBEsol and the LDA, with Bader's charges by critic2, 2 runs (5 atoms): 186 to 218 s each on 8 vCPUs (AMD EPYC, Intel Xeon).", "a crystal's one-shot HSE06 single point in VASP, after one in r²SCAN+rVV10, 2 runs (5 atoms): 155 to 160 s each on 8 vCPUs (AMD EPYC, Intel Xeon)."]}